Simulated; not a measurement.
{"film": "porous organosilicate glass (SiCOH) with two methyl groups to three Si", "guest": "Zr", "method": "Plane-wave PAW DFT in our DFT code, at Γ, in fixed periodic cells with one added atom of the guest. Many starts were proposed by a learned potential, and r²SCAN found every structure here, with a cutoff of 330 eV, coarse grids and a held total spin. Energies are single points at those structures, with a free spin and the program's search for lower electronic states, in r²SCAN, r²SCAN+rVV10 and PBEsol at 570 eV, and in HSE06 and DD-PBE0 at 510 eV. (The cutoffs are smooth, and the program's warnings quote their upper ends, 10% higher.) Another method may prefer another site, spin or path than r²SCAN's. DD-PBE0 is PBE0 with 1/ε∞ of exact exchange, here 0.54. A full shell with a wide gap was tested for a magnetic state only in r²SCAN. There is no spin–orbit coupling, and no thermal or zero-point term. A cell's highest filled and lowest empty Kohn–Sham levels are given where they lie at the guest, shifted for its images, which can put them outside the gap.", "cells": "The film is modelled by 5 periodic cells, with no surface, which were chosen from 12 for a low energy and a wide gap. Each was built from chosen groups, with no dangling bond, by Wooten, Winer and Weaire's bond switching on our own rough springs, at a chosen 1.12 g/cm³ and around a pore about 1 nm wide, so its chemistry is assumed, and a deposited film has more defects. The learned potential PET-MAD-S 1.6 then relaxed each, with or without a brief anneal, and kept whichever of 50 or more local disturbances lowered it, and r²SCAN+rVV10 relaxed it to zero stress. This record uses 3 of them.", "check_against_measurements": "We found no measured energy of solution or charge level to check these against. Ten ions' bonds in silica, two silicate glasses and As₂Se₃ were a mean of 3.7% from those in X-ray absorption, and mostly too long, which missed our mark of 3%. The measured ions have compensating charges nearby, which these lack, and six are in a glass of another composition.", "known_errors": "Cells scatter by a median 0.14 eV, and in 10 trials another seed's first search moved the stablest energy by a mean of 0.15 eV (each about 6% of a typical one), and at worst by 0.65 eV. In cells four times as large, 9 energies at charge +1 moved by a mean of 0.02 eV (about 1%), 16 at +2 by 0.10 eV (2%), and 10 at higher charges by 0.25 eV (5%), and at worst by 0.53 eV. About a tenth of charged sites have a potential that is centred away from the guest, and can be further off. VASP's r²SCAN, at the same structures, differed from 21 energies of solution by a mean of 0.04 eV (1.5%). A search twice as hard found a site over 0.1 eV lower for 16 of 81 charges, and ended that much higher for 3. Real films have rarer and deeper sites, and other defects, than a few small cells do, and their density may differ.", "film_alone": {"atoms_in_a_cell": {"Si": 27, "C": 18, "O": 45, "H": 54}, "density_g_per_cm3": 1.29, "r²SCAN_permittivity_at_Γ_as_a_median_of_three_cells": {"static": 2.59, "optical": 1.85}, "gap_at_Γ_eV": {"r²SCAN": 6.39, "r²SCAN+rVV10": 6.26, "PBEsol": 5.65, "HSE06": 7.02, "DD-PBE0": 10.24}}, "definitions": "An energy of solution is that of moving one atom from its own crystal (hcp Zr, relaxed in each semilocal method on a dense mesh), or from the vacuum, to the lowest site found in a cell. Any electrons go to or from the middle of that method's gap. A real contact sets another Fermi level, and each eV higher adds the charge × 1 eV, so a negative energy needn't mean that the metal dissolves. A charge is the whole cell's, and needn't be the guest's oxidation state. Its images are corrected by Kumagai and Oba's scheme. Charges from 0 to +2 were tried. A learned potential relaxed over 100 starts in a cell, in its voids and its bonds, and at each charge r²SCAN relaxed the lowest few and some others. In cell 1 r²SCAN also started from low sites found there for Hf. In cell 2 r²SCAN also started from low sites found there for Hf. In cell 3 r²SCAN also started from low sites found there for Hf. The guest replaces no atom, so a slow reaction with the film could end lower. A charge has values only if r²SCAN leaves no loose electron, hole or spin in the film in at least half of the cells, though the film's own bonds may take up or give a pair of electrons. A level under 0 or over the gap lies in a band. Two of the film's atoms count as bonded up to 0.33 Å over their covalent radii's sum, unless both are Si, Ge, B or P and they share two or more N, O or C neighbours. A bond is listed as broken or made only if their distance also changes by over 0.5 Å, and a metal's contacts with metals, Si or Ge aren't listed.", "stablest_charge_at_mid-gap": {"r²SCAN": "0", "r²SCAN+rVV10": "0", "PBEsol": "0", "HSE06": "0", "DD-PBE0": "+1"}, "its_mean_energy_of_solution_eV": {"from_its_crystal": {"r²SCAN": 1.0, "r²SCAN+rVV10": 1.04, "PBEsol": 1.12}, "from_the_free_atom": {"r²SCAN": -4.67, "r²SCAN+rVV10": -4.92, "PBEsol": -5.67, "HSE06": -4.64, "DD-PBE0": -4.47}}, "references'_moments_μB": {"the_free_atom": 4.0}, "mean_charge_levels_over_the_valence_edge_eV": {"r²SCAN": {"+2/0": 2.28}, "r²SCAN+rVV10": {"+2/+1": 2.27, "+1/0": 2.34}, "PBEsol": {"+2/0": 1.95}, "HSE06": {"+2/0": 2.95}, "DD-PBE0": {"+2/+1": 4.93, "+1/0": 5.46}}, "methods_agree_on": {"the_stablest_charge": false, "the_sign_from_its_crystal": true, "the_sign_from_the_free_atom": true}, "by_charge": {"0": {"mean_from_its_crystal_eV": {"r²SCAN": 1.0, "r²SCAN+rVV10": 1.04, "PBEsol": 1.12}, "mean_from_the_free_atom_eV": {"r²SCAN": -4.67, "r²SCAN+rVV10": -4.92, "PBEsol": -5.67, "HSE06": -4.64, "DD-PBE0": -4.12}, "r²SCAN_lowest_sites": {"cell 1": {"from_its_crystal_eV": 1.18, "film's_bonds_changed": {"broken": {"Si–O": 3, "C–H": 1}, "made": {"Si–Si": 1, "Si–H": 1}}, "neighbours_Å": "O 1.94, O 1.96, O 1.98, C 2.24, H 2.33", "guest's_Bader_charge_e": 2.52, "cell's_moment_μB": 0, "lowest_empty_level": {"over_the_film's_valence_edge_eV": 5.78, "share_on_the_guest": 0.6}, "atoms_within_3.6_Å_of_the_guest_xyz": "O 1.15 1.47 0.54; O -1.77 0.71 0.46; O 1.01 -1.42 0.95; C -0.12 -0.03 -2.23; H -1.40 -1.83 0.34; H -0.53 -1.03 -2.45; H 0.87 0.01 -2.70; Si 1.86 1.71 1.99; Si 1.93 -1.34 2.29; Si -2.86 1.55 -0.40; O 2.06 0.24 2.71; Si -1.20 1.27 -2.96; O -2.19 1.95 -1.84"}, "cell 2": {"from_its_crystal_eV": 0.89, "film's_bonds_changed": {"broken": {"Si–O": 3, "C–H": 2}, "made": {"Si–C": 1, "Si–H": 1, "C–H": 1}}, "neighbours_Å": "O 1.93, O 1.95, O 1.97, Si 2.73", "guest's_Bader_charge_e": 2.36, "cell's_moment_μB": 0, "highest_filled_level": {"over_the_film's_valence_edge_eV": 1.98, "share_on_the_guest": 0.27}, "lowest_empty_level": {"over_the_film's_valence_edge_eV": 5.48, "share_on_the_guest": 0.64}, "atoms_within_3.6_Å_of_the_guest_xyz": "O 0.91 -0.77 1.52; O 0.12 -1.30 -1.45; O -1.75 0.89 0.12; Si 1.40 1.66 -1.66; O -0.54 2.48 1.76; Si -2.04 2.12 1.15; Si 0.55 -0.94 -2.99; C 0.46 0.90 -3.14; H -0.59 1.22 -3.10; Si 1.68 -1.02 2.91"}, "cell 3": {"from_its_crystal_eV": 0.93, "film's_bonds_changed": {"broken": {"Si–O": 3, "C–H": 1}, "made": {"Si–C": 1, "Si–H": 1}}, "neighbours_Å": "O 1.94, O 1.96, O 1.97, O 2.27", "guest's_Bader_charge_e": 2.49, "cell's_moment_μB": 0, "highest_filled_level": {"over_the_film's_valence_edge_eV": 1.96, "share_on_the_guest": 0.17}, "lowest_empty_level": {"over_the_film's_valence_edge_eV": 5.58, "share_on_the_guest": 0.45}, "atoms_within_3.6_Å_of_the_guest_xyz": "O -0.58 1.44 1.17; O 0.55 0.78 -1.71; O -1.67 -1.04 -0.02; O 1.52 -1.66 -0.30; Si 2.34 -0.87 1.06; H -0.12 -1.94 2.31; Si -3.15 -0.36 -0.08; O -2.92 1.04 -0.91; Si 1.77 0.49 -2.76; Si -0.33 2.64 2.21; Si 1.97 -2.30 -1.77"}}}, "+1": {"mean_from_its_crystal_eV": {"r²SCAN": 1.92, "r²SCAN+rVV10": 1.83, "PBEsol": 2.21}, "mean_from_the_free_atom_eV": {"r²SCAN": -3.75, "r²SCAN+rVV10": -4.13, "PBEsol": -4.58, "HSE06": -4.05, "DD-PBE0": -4.47}, "r²SCAN_lowest_sites": {"cell 1": {"from_its_crystal_eV": 1.78, "charge_correction_in_that_eV": 0.52, "film's_bonds_changed": {"broken": {"C–H": 1}}, "neighbours_Å": "H 1.87, C 2.22, O 2.31, O 2.33, O 2.41, O 2.60", "guest's_Bader_charge_e": 1.96, "cell's_moment_μB": 1.0, "guest's_Hirshfeld_moment_μB": 0.79, "highest_filled_level": {"over_the_film's_valence_edge_eV": 2.81, "share_on_the_guest": 0.67}, "lowest_empty_level": {"over_the_film's_valence_edge_eV": 4.32, "share_on_the_guest": 0.67}, "atoms_within_3.6_Å_of_the_guest_xyz": "H -1.03 -0.68 1.41; C 0.29 2.12 0.57; O 1.65 -0.99 1.27; O -1.36 -0.18 -1.88; O 1.32 -1.72 -1.04; H -0.54 2.15 1.31; O 0.89 0.77 -2.32; H 1.22 2.15 1.14; Si 2.56 -1.72 0.08; Si -0.25 -0.08 -3.12; H -3.33 -0.95 0.43; Si -3.03 0.10 -1.77; Si 1.51 -1.38 2.88; Si 0.14 3.54 -0.58"}, "cell 2": {"from_its_crystal_eV": 2.03, "charge_correction_in_that_eV": 0.49, "film's_bonds_changed": {"broken": {"C–H": 1}}, "neighbours_Å": "H 1.87, C 2.29, O 2.31, O 2.32, O 2.43, O 2.54, O 2.78", "guest's_Bader_charge_e": 1.95, "cell's_moment_μB": 1.0, "guest's_Hirshfeld_moment_μB": 0.78, "highest_filled_level": {"over_the_film's_valence_edge_eV": 2.87, "share_on_the_guest": 0.68}, "lowest_empty_level": {"over_the_film's_valence_edge_eV": 4.24, "share_on_the_guest": 0.64}, "atoms_within_3.6_Å_of_the_guest_xyz": "H -1.04 -1.16 1.04; C 0.25 -1.27 -1.89; O -1.61 1.48 0.74; O 2.10 0.81 0.58; O 1.77 -1.65 0.25; O 0.69 2.31 -0.79; H -0.68 -1.85 -1.84; O 0.01 0.96 2.61; Si 2.57 -0.65 1.24; H 0.32 -0.83 -2.89; Si 1.66 -2.26 -1.34; Si 2.20 2.33 -0.09; Si -1.36 1.80 2.38; Si -2.66 2.17 -0.35; O 1.97 -0.77 2.72"}, "cell 3": {"from_its_crystal_eV": 1.96, "charge_correction_in_that_eV": 0.55, "film's_bonds_changed": {"broken": {"Si–O": 1}}, "neighbours_Å": "O 1.93, H 2.30, O 2.35, O 2.35, O 2.55, H 2.63, Si 2.69", "guest's_Bader_charge_e": 1.87, "cell's_moment_μB": 1.0, "guest's_Hirshfeld_moment_μB": 0.76, "highest_filled_level": {"over_the_film's_valence_edge_eV": 1.95, "share_on_the_guest": 0.67}, "lowest_empty_level": {"over_the_film's_valence_edge_eV": 3.94, "share_on_the_guest": 0.62}, "atoms_within_3.6_Å_of_the_guest_xyz": "O 1.26 -0.57 -1.35; H 1.46 1.54 0.88; O -0.51 0.59 2.21; O -2.06 -1.14 -0.04; O -2.12 1.33 0.47; H 0.36 2.60 -0.17; Si 0.50 -2.18 1.50; C 1.28 2.53 0.41; Si -2.97 0.19 -0.40; Si -1.95 1.42 2.14; Si 2.60 -1.49 -1.62; O -2.81 0.52 -1.94; Si 0.43 -0.08 3.44; O -0.92 -3.04 1.40; O 0.60 -1.65 3.09; Si -2.37 -2.53 0.92"}}}, "+2": {"mean_from_its_crystal_eV": {"r²SCAN": 2.83, "r²SCAN+rVV10": 2.68, "PBEsol": 2.87}, "mean_from_the_free_atom_eV": {"r²SCAN": -2.84, "r²SCAN+rVV10": -3.27, "PBEsol": -3.91, "HSE06": -3.52, "DD-PBE0": -4.28}, "r²SCAN_lowest_sites": {"cell 1": {"from_its_crystal_eV": 2.52, "charge_correction_in_that_eV": 2.06, "film's_bonds_changed": {"broken": {"C–H": 1}}, "neighbours_Å": "H 1.83, C 2.20, O 2.21, O 2.29, O 2.35, O 2.37, O 2.57", "guest's_Bader_charge_e": 2.42, "cell's_moment_μB": 0, "highest_filled_level": {"over_the_film's_valence_edge_eV": -1.89, "share_on_the_guest": 0.16}, "lowest_empty_level": {"over_the_film's_valence_edge_eV": 1.9, "share_on_the_guest": 0.63}, "atoms_within_3.6_Å_of_the_guest_xyz": "H -1.54 -0.43 0.90; C 0.77 1.85 0.91; O 1.35 -1.12 1.34; O 0.67 0.50 -2.13; O -1.50 -0.51 -1.74; O 1.15 -1.86 -0.92; H 0.07 1.80 1.77; O -1.26 2.16 -0.60; H 1.79 1.91 1.28; Si -0.44 -0.37 -3.01; Si 0.12 3.06 -0.29; Si 2.35 -1.97 0.24; Si 1.83 1.72 -2.17; O 2.91 1.26 -1.09"}, "cell 2": {"from_its_crystal_eV": 2.77, "charge_correction_in_that_eV": 2.04, "film's_bonds_changed": {"broken": {"C–H": 1}}, "neighbours_Å": "H 1.83, O 2.19, C 2.21, O 2.22, O 2.24, O 2.28", "guest's_Bader_charge_e": 2.4, "cell's_moment_μB": 0, "lowest_empty_level": {"over_the_film's_valence_edge_eV": 1.67, "share_on_the_guest": 0.66}, "atoms_within_3.6_Å_of_the_guest_xyz": "H 1.38 -0.87 -0.82; O 0.14 -1.35 1.72; C -1.10 0.03 -1.92; O -0.44 2.07 0.67; O -1.35 -1.79 -0.10; O 1.83 1.34 0.27; H -0.36 -0.25 -2.69; H -1.57 0.97 -2.19; Si -2.22 -1.35 -1.49; Si -0.99 -2.54 1.33; Si 1.07 2.82 0.46; O -2.81 1.08 0.50; O 2.57 -0.52 1.88; Si -2.10 2.50 0.87; Si 1.48 -1.28 2.78; Si 3.24 0.59 0.89"}, "cell 3": {"from_its_crystal_eV": 3.2, "charge_correction_in_that_eV": 2.01, "film's_bonds_changed": {"broken": {"C–H": 1}}, "neighbours_Å": "H 1.82, C 2.17, O 2.20, O 2.29, O 2.31, O 2.38", "guest's_Bader_charge_e": 2.39, "cell's_moment_μB": 0, "lowest_empty_level": {"over_the_film's_valence_edge_eV": 1.49, "share_on_the_guest": 0.66}, "atoms_within_3.6_Å_of_the_guest_xyz": "H 0.55 1.71 -0.27; C -1.66 0.17 -1.39; O -1.51 -0.89 1.34; O 1.20 -0.82 -1.77; O -0.31 1.12 1.99; O 1.63 -1.66 0.48; H -2.43 0.73 -0.85; H -1.31 0.78 -2.23; H 2.66 1.15 -0.13; Si 2.56 -1.20 -0.85; Si -1.53 0.19 2.62; Si -2.19 -1.50 -1.94; C 3.38 0.38 -0.42; O -2.43 -2.38 -0.58; Si -2.60 -2.20 1.01; O -0.89 -2.14 -2.70; Si 0.54 -1.56 -3.18"}}}}, "doubts": ["The cells are too small for a higher charge, which may be stabler.", "Some of these results are doubtful; see the notes after them."], "notes_on_the_results": {"doubts": ["No lower charge than the stablest was tried."]}, "run_times": ["the guest's starting places, by geometry alone, 3 runs: 12 to 17 s each on 4 vCPUs (AMD EPYC 9755).", "relaxations with a learned potential, and not DFT, 18 runs (145 atoms): 4 to 32 s each on one shared H100.", "relaxations at each charge, in r²SCAN at the searches' cutoff, in our DFT code, 3 runs (145 atoms): 156 to 193 s each on one H100.", "relaxations at each charge, in r²SCAN at the searches' cutoff, in our DFT code, 10 runs (145 atoms): 160 to 1,196 s each on 4 vCPUs (AMD EPYC, AMD EPYC 9755).", "relaxations of the film with the guest taken out, in r²SCAN at the searches' cutoff, in our DFT code, 6 runs (144 atoms): 586 to 1,085 s each on 4 vCPUs (AMD EPYC 9755).", "single points in r²SCAN, with the search for lower states, in our DFT code, 6 runs (144 atoms): 69 to 203 s each on 8 vCPUs (AMD EPYC 9755).", "single points in r²SCAN, then r²SCAN+rVV10, then PBEsol, with the search for lower states, in our DFT code, 12 runs (144 to 145 atoms): 53 to 610 s each on 8 vCPUs (AMD EPYC, AMD EPYC 9755).", "single points in HSE06, then DD-PBE0, with the search for lower states, in our DFT code, 3 runs (144 atoms): 16 to 21 s each on one H200.", "single points in HSE06, then DD-PBE0, with the search for lower states, in our DFT code, 9 runs (145 atoms): 31 to 65 s each on one H100.", "the free atom in r²SCAN, in our DFT code (1 atoms): 1,480 s on 8 vCPUs (AMD EPYC 9755).", "the free atom in r²SCAN+rVV10, in our DFT code (1 atoms): 1,393 s on 8 vCPUs (AMD EPYC 9755).", "the free atom in PBEsol, in our DFT code (1 atoms): 1,204 s on 8 vCPUs (AMD EPYC 9755).", "the free atom in HSE06, in our DFT code (1 atoms): 2,988 s on 8 vCPUs (AMD EPYC 9755).", "the free atom in DD-PBE0, in our DFT code (1 atoms): 3,931 s on 8 vCPUs (AMD EPYC 9755).", "the guest's own crystal, relaxed in r²SCAN, in our DFT code (2 atoms): 22 s on 8 vCPUs (AMD EPYC 9755).", "the guest's own crystal, relaxed in r²SCAN+rVV10, in our DFT code (2 atoms): 23 s on 8 vCPUs (AMD EPYC 9755).", "the guest's own crystal, relaxed in PBEsol, in our DFT code (2 atoms): 19 s on 8 vCPUs (AMD EPYC 9755)."]}